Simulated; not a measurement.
{"material": "amorphous Ta₇₈Hf₁₇Si₅ oxide", "nominal_atomic_percent": {"Hf": 5.01, "O": 70.5, "Si": 1.47, "Ta": 23.01}, "how_its_cells_were_made": "The learned potential PET-MAD-S 1.6 cooled 6 melts of about 100 atoms (starting temperature 4100 to 4500 K) at 91 to 99 K/ps, with its pressure corrected to DFT's, to 45% of their starting temperature, and then to 300 K in a few ps. VASP, in r²SCAN+rVV10 without spin, then relaxed each glass's atoms and volume at 0 K. Springs kept the hot anions from pairing. So fast a quench leaves more disorder than a real glass has, and the composition may really crystallise or unmix.", "cell": "Number 3 of 6. One cell's values scatter about the glass's.", "atoms_in_the_cell": {"Hf": 5, "O": 72, "Si": 1, "Ta": 24}, "structure": {"method": "A learned potential's quench, last relaxed in r²SCAN+rVV10 by our DFT code.", "cubic_cell_side_angstrom": 10.957, "positions_angstrom": {"Hf": [[2.29, 6.41, 5.62], [4.94, 6.05, 1.08], [3.75, 1.25, 9.26], [8.23, 6.2, 2.75], [6.88, 1.37, 7.35]], "O": [[0.6, 7.03, 0.93], [10.54, 0.05, 7.59], [7.88, 3.65, 9.91], [1.36, 6.57, 9.3], [6.04, 5.97, 2.95], [10.68, 10.3, 2.21], [3.99, 3.39, 9.15], [7.07, 5.93, 8.61], [10.05, 9.09, 10.84], [4.99, 10.42, 2.18], [4.41, 7.96, 1.32], [1.42, 9.79, 6.43], [0.58, 7.43, 6.22], [8.31, 2.0, 5.7], [9.67, 9.84, 5.33], [7.81, 6.9, 4.73], [7.21, 1.38, 3.57], [4.28, 10.45, 5.74], [0.07, 4.0, 8.7], [10.16, 1.73, 3.25], [8.92, 0.18, 0.19], [0.26, 2.7, 0.75], [7.12, 6.56, 0.89], [10.16, 6.25, 3.5], [5.38, 8.4, 3.98], [5.94, 4.79, 10.71], [8.13, 10.13, 3.21], [0.66, 0.36, 10.1], [2.85, 1.66, 5.93], [3.41, 4.88, 1.58], [0.18, 2.48, 6.43], [5.89, 3.32, 3.13], [4.44, 0.88, 4.0], [3.24, 7.35, 7.61], [1.93, 1.9, 2.62], [6.11, 7.15, 6.63], [3.93, 6.4, 10.04], [9.38, 5.05, 6.63], [6.95, 3.37, 7.52], [0.95, 4.94, 5.15], [9.13, 5.02, 1.14], [4.17, 2.38, 1.49], [10.82, 8.84, 8.67], [5.67, 2.25, 5.59], [2.74, 10.77, 8.07], [2.35, 10.06, 3.21], [5.83, 8.03, 10.02], [7.09, 10.72, 5.99], [0.83, 4.27, 2.36], [2.09, 6.85, 3.61], [2.05, 5.0, 7.3], [6.73, 4.89, 5.44], [8.62, 2.51, 1.1], [6.53, 1.17, 0.82], [4.14, 5.76, 5.1], [2.47, 1.89, 10.77], [8.56, 4.06, 3.49], [7.15, 9.44, 0.79], [0.68, 0.56, 4.96], [3.22, 8.39, 5.26], [7.99, 0.45, 8.83], [9.77, 1.87, 9.57], [4.99, 9.07, 7.89], [9.43, 6.42, 9.78], [1.9, 4.23, 10.47], [4.68, 5.29, 8.0], [4.46, 10.63, 10.34], [4.86, 1.11, 7.44], [1.84, 2.01, 8.37], [9.01, 7.85, 2.0], [6.03, 1.99, 9.43], [8.94, 7.81, 7.08]], "Si": [[4.4, 1.21, 5.76]], "Ta": [[8.94, 9.64, 1.58], [7.97, 5.45, 10.6], [0.76, 6.14, 2.61], [7.09, 3.23, 4.59], [7.99, 6.31, 6.63], [10.06, 10.68, 9.53], [5.19, 7.23, 8.45], [10.61, 8.94, 6.71], [10.92, 7.44, 10.14], [2.43, 3.2, 1.27], [8.37, 0.22, 4.78], [0.61, 2.51, 9.82], [5.87, 3.98, 8.91], [0.2, 4.26, 6.76], [5.35, 9.37, 0.45], [5.56, 1.52, 2.41], [3.32, 9.21, 7.01], [4.07, 9.81, 3.87], [5.68, 6.66, 4.7], [7.82, 1.69, 10.45], [1.31, 0.86, 6.8], [2.8, 5.18, 9.07], [0.9, 0.45, 3.17], [9.89, 3.21, 2.18]]}}, "density": {"method": "The volume that VASP's r²SCAN+rVV10 gave after the learned potential's quench.", "known_error": "It was 4% from the measured density (root mean square) in 45 oxide glasses and dense films.", "g_per_cm3": 8.1}, "thermal_conductivity": {"method": "Calculated by the harmonic theory of Allen and Feldman, in r²SCAN+rVV10 without spin, by our plane-wave PAW DFT code. That relaxed the cell's atoms again at its volume, to 0.003 eV/Å, and found its force constants by perturbation theory, at 500 eV and Γ. They were interpolated to 4×4×4 wavevectors, with the long-ranged forces of the Born charges. A mode's diffusivity sums its couplings to the others by the heat flux, and we gave that sum's delta function a Gaussian's standard deviation of 1.1 meV, which is four spacings of the lower half of the modes. The modes have Bose–Einstein statistics, and the structure is frozen at every temperature. Anharmonicity, the long free paths of sound waves, any electrons' heat and a film's interfaces are left out.", "known_error": "It usually reads low, and it failed its check on films. For about 55 bulk oxide glasses at room temperature, it gave a median 0.8 of the measured value, and 0.65 to 1.1 for eight in ten. About a quarter of those were measured as diffusivities, which we multiplied by our own heat capacities. For 19 oxide and nitride films the median was 0.8 too, but that range was 0.5 to 1.6, and it predicted the changes between one laboratory's films no better than assuming none. In–Zn and In–Ga–Zn oxides read 0.45 to 0.75, and no oxide of Hf or Zr could be checked. Other temperatures are nearly unchecked, and the cold values can be much lower still, as Si₃N₄'s was at 100 K.", "at_300_k_w_per_m_k": 0.758, "along_x_y_and_z_at_300_k_w_per_m_k": [0.741, 0.751, 0.781], "by_temperature_w_per_m_k": {"100 K": 0.375, "150 K": 0.515, "200 K": 0.62, "250 K": 0.699, "300 K": 0.758, "400 K": 0.835, "500 K": 0.881, "600 K": 0.909}}, "dielectric_response": {"method": "Perturbation theory in r²SCAN+rVV10 by our DFT code, on a shifted 2×2×2 mesh, with the ions' part from the harmonic modes at Γ. One soft mode can dominate that part in a cell.", "known_error": "These weren't themselves checked against measurements. In 356 oxide cells both constants were a median 2% above those of a method in VASP, whose static constant erred by about 25% against measured oxides. That one was 1.6 to 1.8 times too high for five of nine films with much La or Zr, and only 0.4 to 0.6 of the four highest measured constants, those of Nb₂O₅, SrTa₂O₆, LaLuO₃ and a bismuth borate.", "electronic_dielectric_constant": 4.48, "static_dielectric_constant": 19.7, "mean_born_charges_e": {"Hf": 5.42, "O": -2.49, "Si": 4.12, "Ta": 6.16}}, "run_times": ["r²SCAN+rVV10 relaxation, perturbation theory with a field and Allen–Feldman sums in our DFT code (102 atoms): 681 s on 16 vCPUs (AMD EPYC)."]}